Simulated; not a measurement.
{"formula": "Ho3Cu3Sb4", "space_group": "I-43d", "property": "relaxed structure and formation energy", "method": {"name": "r²SCAN", "program": "our DFT code", "known_error": "On compounds of trivalent lanthanides with 4f in the core in our tests, it missed measured volumes by 1.5% and five formation enthalpies by 0.1 eV per atom on average. Its competing phases and elements may have used one too. Put on one zero, their energies agreed within 0.13 meV per atom in nine of ten, but about one magnetic run in fifty ended in another state."}, "notes": ["A learned potential took the relaxation's first steps, and DFT finished it. No distortion of lower symmetry was looked for, except any that an order of spins or orbitals brings, so the crystal may be unstable against one.", "The values with spin–orbit coupling rest on a further run, with no atom moved. All the others leave it out.", "The hull is built from a list of measured and predicted phases of these elements, in the same method. Most of those were relaxed by a learned potential and then loosely by DFT, which in a few left the potential's cell as it was.", "Our list of phases has no other structure of this formula, so none was compared.", "Ho is calculated as trivalent, with its 4f electrons held in the core, so their moment and levels are left out. Its PAW file is pslibrary's, regenerated with an added f projector that was set by agreement with VASP.", "Holding 4f in the core leaves false steps in formation energy from one lanthanide to the next. The energy above the hull mostly cancels these steps. A frozen 4f shell overstates the lanthanides' contraction. In our r²SCAN tests against measured cells, insulators' volumes were typically 2% too large with Pr or Nd and 1 to 2% too small with Dy to Tm, against 0.5% too large with Y, La or Lu.", "With spin–orbit coupling a gap in r²SCAN is usually too narrow, so it needn't be nearer the real one than the gap without.", "Its values with spin–orbit coupling are our DFT code's without it, plus the changes that VASP finds in r²SCAN, since our DFT code can't add it with our PAW files that hold 4f electrons in the core."], "caution": "Some of these results are doubtful; see the notes after them.", "structure": {"cell": {"a": 9.512}, "sites": [["Ho", "12a", 0.375, 0, 0.25], ["Cu", "12b", 0.875, 0, 0.25], ["Sb", "16c", 0.0788, 0.0788, 0.0788]], "relaxed_in": "r²SCAN", "before_relaxation": {"source": "a calculated one from the Materials Project", "space_group": "I-43d", "cell": {"a": 9.561}, "sites": [["Ho", "12a", 0.375, 0, 0.25], ["Cu", "12b", 0.875, 0, 0.25], ["Sb", "16c", 0.0799, 0.0799, 0.0799]]}}, "values": {"formation_energy_eV_per_atom": -0.825, "energy_above_hull_meV_per_atom": 0, "band_gap_eV": 0.45, "gap_is_direct": false, "least_direct_gap_eV": 0.5, "density_g_per_cm3": 9.05, "volume_Å3_per_atom": 21.51, "magnetic_order_without_4f_moments": "none", "formation_energy_with_spin_orbit_eV_per_atom": -0.82, "band_gap_with_spin_orbit_eV": 0.34, "least_direct_gap_with_spin_orbit_eV": 0.42, "dimensions_of_bonding": 3, "is_polar": false, "nearest_neighbours_Å": {"Cu–Sb": 2.64, "Ho–Cu": 2.91}, "neighbours": {"Ho": "4 Cu at 2.91 Å and 8 Sb (4 at 3.25 and 4 at 3.34 Å)", "Cu": "4 Sb at 2.64 Å and 4 Ho at 2.91 Å", "Sb": "3 Cu at 2.64 Å and 6 Ho (3 at 3.25 and 3 at 3.34 Å)"}, "shortest_distances_of_other_pairs_Å": {"Sb–Sb": 3.59}, "lowest_mixture_of_other_formulas": [{"formula": "HoSb", "space_group": "Fm-3m", "share_of_atoms": 0.4, "formation_energy_eV_per_atom": -1.365, "structure_is_from": "the Materials Project"}, {"formula": "HoCuSb2", "space_group": "P4/nmm", "share_of_atoms": 0.4, "formation_energy_eV_per_atom": -0.684, "structure_is_from": "the Materials Project"}, {"formula": "Cu", "share_of_atoms": 0.2}], "energy_above_that_mixture_meV_per_atom": -5}, "notes_on_the_results": {"notes": ["With a gap as narrow as this crystal's, r²SCAN can put the wrong valley lowest, as it does in Ge.", "The formation energy is relative to hcp Ho (taken without spin, though weak 5d moments would lower it by about 20 meV per atom), fcc Cu and rhombohedral Sb.", "The relaxed crystal is itself among the listed phases, one from the Materials Project, and the Materials Project or the COD lists a sample in its space group.", "No moments survive from a start with parallel spins.", "The band gap is indirect, from a point near k = (0.23, 0.01, 0) to Γ. At their nearest, the two edges' k-points lie 0.15 Å⁻¹ apart. The least direct gap lies at Γ. Here k is in the reciprocal axes of the conventional cell.", "In VASP's r²SCAN, the gap with spin–orbit coupling is 0.35 eV, against 0.45 eV without it. Its band edges weren't searched for again with spin–orbit coupling, so its gap with that may be too wide.", "Without spin–orbit coupling, a narrow gap in r²SCAN of a compound of Sb, Te, Hg or Tl can be too wide as well as too narrow."]}, "run_times": {"relaxation_and_ground_state": ["The learned potential PET-OMat, first guess at the structure, which DFT may not use (20 atoms): 9 s on 4 vCPUs (AMD EPYC).", "Our DFT code, r²SCAN single point, 3 runs (20 atoms): from 25 s (128 k-points) to 71 s (3×3×3 k-mesh, spin-polarised) on 4 vCPUs, summing to 2.2 min.", "Our DFT code, r²SCAN relaxation (20 atoms, 4×4×4 k-mesh, 5 steps): 9 s on 16 vCPUs (AMD EPYC).", "Our DFT code, r²SCAN single point with band energies, 4 runs (20 atoms, 4×4×4 k-mesh): from 21 s (bands at 11 k-points) to 2.5 min (bands at 19 k-points) on 4 vCPUs, summing to 4.2 min."]}}